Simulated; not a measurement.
{"formula": "SrMg3SiN4", "space_group": "I4_1/a", "property": "self-trapping of a carrier as a small polaron", "of": {"carrier": "electron"}, "method": {"name": "r²SCAN supercell at one k-point, searched from several distortions in PBEsol, with the carrier's self-interaction avoided by taking its energy from an orbital of the distorted, neutral cell and its forces from a run with a twentieth of it, and corrected for the cell's size", "program": "VASP 6.6.1, with our DFT code for the permittivities, and pydefect 0.10.1 for the correction", "known_error": "In 34 cases in oxides and halides, of which only three were free holes, it agreed with measurement on whether a carrier traps itself."}, "notes": ["The supercell has 72 atoms, and its images lie 10.6 Å apart. In that cell, at one mean-value k-point, away from Γ, VASP relaxed five starting distortions with PBEsol, and then with r²SCAN the lowest that stayed localised. In r²SCAN, at that k-point, the undistorted cell's lowest empty orbital is 83% on Sr, 10% on N and 6% on Mg, counting only what lies within spheres about the atoms, which would miss much of it if it is s-like. The electron's level is the energy of the lowest empty orbital of the distorted, neutral cell.", "The remaining notes are on the crystal's structure and ground state.", "The gap in r²SCAN is typically 20 to 30% too narrow, by our tests."], "caution": "Some of these results are doubtful; see the notes after them.", "values": {"trapping_energy_eV": null}, "structure": {"origin_choice": 2, "cell": {"a": 11.519, "c": 13.543}, "sites": [["Sr", "16f", 0.2393, 0.0113, 0.3248], ["Mg", "16f", 0.0032, 0.3898, 0.8204], ["Mg", "16f", 0.0213, 0.4104, 0.5604], ["Mg", "16f", 0.0264, 0.4044, 0.0621], ["Si", "16f", 0.0358, 0.427, 0.3064], ["N", "16f", 0.0436, 0.096, 0.4171], ["N", "16f", 0.0531, 0.0767, 0.2001], ["N", "16f", 0.0804, 0.0749, 0.6856], ["N", "16f", 0.0934, 0.086, 0.9485]], "relaxed_in": "r²SCAN", "starting_structure": "a measured one from the Crystallography Open Database"}, "ground_state": {"method": "r²SCAN", "program": "our DFT code", "energy_above_hull_meV_per_atom": 0, "magnetic_order": "none"}, "notes_on_the_results": {"notes": ["The numbers below aren't settled, and the electron may not be trapped at all, since it is spread over many atoms, and bound only by the correction for the cell's size.", "The electron traps itself, and gains 0.23 eV over a free one at the conduction-band bottom. Its level lies 1.43 eV below that edge, and the distortion costs 1.20 eV of that. But little of this electron lies on any one atom. Beside defects, such electrons came out up to 1 eV deeper than in HSE06, so it may really be free. In this small cell the electron is on the verge of spreading out, so these numbers are for the lowest-energy structure in which it stayed localised. The true polaron may be a little wider, with a slightly different energy, and its level's depth is less certain than usual.", "13% of its orbital is on one N, with 37% in all on three more N, up to 4.7 Å away. The first N's bond to Si, of 1.78 Å, shortens by 0.03 Å, its 3 bonds to Mg, of 2.00 to 2.10 Å, lengthen by between 0.01 and 0.05 Å, and its 2 bonds to Sr, of 2.68 to 2.98 Å, shorten by between 0.07 and 0.17 Å.", "These energies already include pydefect's correction for the cell's small size, mostly for the ions' polarisation beyond it. It lowers the electron's energy by 0.33 eV and deepens its level by 0.65 eV, but those parts depend on the supercell, and only the totals belong to the crystal. The correction uses a high-frequency permittivity of 4.5 to 4.7 by axis, and a static permittivity of 16.7 to 17.1 by axis.", "Starting from a distortion around Sr or Mg didn't leave the electron there in PBEsol.", "Hopping barrier: not settled, since at a hop's midpoint the carrier spreads too far for this cell to show whether it is still bound."]}, "run_times": {"this_property": ["Our DFT code, r²SCAN single point (72 atoms, 16 k-points): 28 s on 4 vCPUs (Intel Xeon 6975P-C).", "Our DFT code, r²SCAN DFPT Γ-point phonons, permittivity and Born charges with their ground state (72 atoms, 16 k-points, further k-points of its own for the field's response): 5.7 min on 16 vCPUs (AMD EPYC).", "pydefect, finite-size charge corrections, 4 runs: 2 to 3 s each on 4 vCPUs (AMD EPYC), summing to 11 s."]}}